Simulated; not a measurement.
{"material": "amorphous Al₆₇Si₂₁Ca₁₂ oxynitride with 24% N", "family": "silicate glasses and oxynitrides", "design": {"base": "Al", "second": "Ca", "second_percent": 12, "third": "Si", "third_percent": 21, "fourth": null, "fourth_percent": 0, "nitrogen": 24}, "nominal_atomic_percent": {"Al": 28.16, "Ca": 5.04, "N": 13.91, "O": 44.06, "Si": 8.83}, "method": "One cell of this glass, which learned potentials quenched from the melt and DFT then relaxed. One cell's values scatter about the glass's. Springs kept the hot anions from pairing. So fast a quench leaves more disorder than a real glass has, and the composition may really crystallise or unmix. VASP then calculated the cells in r²SCAN+rVV10 at one k-point, without spin. A cell counts as relaxed if no force is over 0.15 eV/Å. A learned potential proposes how the ions follow a strain or a field, and directions in which it slides are pinned. That can leave one cell's modulus a fifth too high. The moduli are Voigt's averages, an upper bound. Neighbours are counted within 1.32 times the cation's usual distance to its three nearest anions, and their means are over the cations. The mean bond length averages each kind of bond's median. The formation energy is from the elements' crystals and molecules, whose runs had their own cutoff and k-meshes, with no correction. The electrons' responses are plain r²SCAN's. The spectrum is of independent electrons on a finer mesh, with the empty bands raised by HSE06's shift. Tauc's line is fitted where α is 30,000 to 200,000 per cm, and no gap is given where it ends well below the cells' lowest transitions. The index is at 633 nm, from ε∞ in a finite field, with that spectrum's dispersion.", "check_against_measurements": {"summary": "Against measurements on dense films and bulk glasses of oxides and oxynitrides, this method's mean error, and its root-mean-square error in a change, were: density 1% low and 5% (45 cases); Young's modulus 18% low and 21% (29 cases); index 1% high and 3% (34 cases); dielectric constant κ 3% low and 37% (76 cases); Tauc gap 13% low and 23% (31 cases, and 1 with no value). Over amorphous materials of all sorts, they were 1% high and 2% for 50 bond lengths, and 1% high and 13% for 53 coordination numbers. No formation energy or thermal conductivity was compared.", "properties": {"density": {"bar": "met", "least_change_taken_as_resolved": "12%"}, "Young's modulus": {"bar": "missed, with an error in a change of 21% (23% among films), against a bar of 11% and 64% for predicting no change", "least_change_taken_as_resolved": "26%"}, "refractive index": {"bar": "missed, with an error in a change of 4.1% among films, against a bar of 3.5% and 19% for predicting no change", "least_change_taken_as_resolved": "7%"}, "dielectric constant κ": {"bar": "missed, with an error in a change of 37% (45% among films), against a bar of 15% and 90% for predicting no change", "least_change_taken_as_resolved": "57%"}, "Tauc gap": {"bar": "missed, with an error in a change of 23%, against a bar of 9% and 39% for predicting no change", "least_change_taken_as_resolved": "26%"}, "mean bond length": {"bar": "missed, with an error in a change of 2.7% among films, against a bar of 2% and 22% for predicting no change", "least_change_taken_as_resolved": "4%"}, "mean coordination number": {"bar": "missed, with an error in a change of 13% (15% among films), against a bar of 10% and 69% for predicting no change", "least_change_taken_as_resolved": "17%"}}}, "atoms_in_the_cell": {"Al": 28, "Ca": 5, "N": 14, "O": 44, "Si": 9}, "density_g_per_cm3": 3.098, "youngs_modulus_gpa": 139.984, "mean_coordination": 4.643, "mean_bond_length_angstrom": 1.912, "formation_energy_ev_per_atom": -2.696, "static_dielectric_constant": 10.511, "refractive_index": 1.774, "tauc_gap_ev": 5.266, "bulk_modulus_gpa": 90.203, "shear_modulus_gpa": 56.384, "electronic_dielectric_constant": 3.083, "hse06_gap_between_levels_at_gamma_ev": 3.96, "failures": [], "structure_from_the_learned_potential": {"cubic_cell_side_angstrom": 10.449, "positions_angstrom": {"Al": [[2.702, 8.385, 5.685], [2.146, 4.359, 2.051], [1.722, 7.494, 2.73], [0.647, 9.248, 7.597], [10.368, 3.129, 0.427], [9.712, 5.53, 0.602], [7.893, 0.266, 10.208], [4.147, 6.462, 2.965], [7.643, 2.51, 1.833], [3.872, 9.701, 3.467], [1.162, 7.689, 10.199], [0.638, 0.176, 0.102], [4.7, 3.654, 0.475], [8.916, 7.24, 8.977], [2.028, 5.015, 9.52], [9.68, 1.472, 8.206], [5.891, 7.803, 8.976], [4.896, 3.709, 3.111], [6.746, 1.372, 4.677], [3.385, 10.053, 9.023], [10.014, 7.129, 6.411], [9.404, 8.492, 1.539], [2.947, 1.082, 1.48], [7.909, 9.486, 7.283], [10.12, 1.151, 5.455], [5.876, 4.416, 5.439], [3.394, 7.478, 8.209], [0.427, 1.603, 2.695]], "Ca": [[5.785, 8.074, 5.377], [2.43, 2.299, 8.33], [9.866, 5.716, 3.786], [6.768, 5.928, 1.187], [2.822, 5.226, 5.451]], "N": [[9.869, 7.284, 0.099], [3.142, 7.986, 3.832], [4.309, 8.605, 9.639], [6.072, 4.284, 9.781], [0.831, 2.076, 4.416], [9.392, 8.384, 7.628], [2.386, 7.643, 1.053], [9.787, 3.068, 7.108], [8.276, 0.38, 8.459], [0.979, 4.732, 0.557], [8.062, 8.822, 2.805], [5.07, 5.486, 4.185], [8.95, 4.105, 10.091], [3.571, 4.055, 9.453]], "O": [[5.643, 9.688, 3.518], [3.806, 9.81, 5.491], [0.201, 1.758, 9.708], [3.619, 7.115, 6.48], [4.836, 6.368, 8.611], [9.377, 10.082, 0.608], [0.371, 5.466, 5.897], [1.627, 2.632, 1.759], [8.741, 5.547, 2.032], [7.695, 9.569, 5.452], [4.936, 4.344, 6.97], [5.796, 2.886, 4.466], [4.124, 0.773, 7.959], [6.379, 8.573, 7.505], [1.797, 5.703, 3.208], [7.235, 1.092, 2.934], [1.976, 6.706, 8.937], [3.934, 4.829, 1.794], [3.828, 9.833, 1.632], [0.328, 0.543, 7.071], [2.573, 9.117, 7.685], [4.985, 7.401, 1.665], [3.141, 3.463, 3.85], [9.898, 10.195, 4.402], [7.616, 4.436, 5.79], [0.93, 9.299, 9.434], [7.342, 2.971, 7.964], [0.069, 7.907, 2.782], [4.296, 2.278, 1.468], [2.569, 0.733, 10.119], [7.446, 2.015, 0.104], [6.661, 9.994, 0.823], [1.165, 0.27, 1.778], [7.313, 7.195, 9.715], [8.296, 1.861, 5.502], [3.159, 1.859, 5.931], [9.034, 7.447, 4.971], [9.53, 5.849, 7.88], [3.133, 0.893, 3.448], [1.411, 4.319, 7.996], [9.469, 2.433, 1.927], [5.794, 0.845, 6.004], [6.372, 3.727, 1.996], [0.995, 8.195, 6.077]], "Si": [[4.275, 0.696, 6.361], [8.183, 3.153, 6.585], [3.892, 8.363, 0.858], [2.506, 2.063, 4.416], [8.802, 8.975, 4.355], [7.517, 3.42, 9.552], [6.844, 9.922, 2.422], [10.448, 4.614, 7.275], [4.909, 4.707, 8.576]]}}, "structure_relaxed_by_dft": {"cubic_cell_side_angstrom": 10.416, "positions_angstrom": {"Al": [[2.699, 8.396, 5.695], [2.19, 4.318, 2.061], [1.724, 7.563, 2.749], [0.63, 9.217, 7.557], [10.38, 3.12, 0.432], [9.683, 5.507, 0.594], [7.858, 0.271, 10.161], [4.025, 6.391, 2.966], [7.658, 2.517, 1.83], [3.883, 9.722, 3.499], [1.158, 7.678, 10.162], [0.64, 0.172, 0.108], [4.709, 3.627, 0.459], [8.87, 7.219, 8.941], [2.03, 4.993, 9.503], [9.638, 1.464, 8.172], [5.869, 7.766, 8.958], [4.882, 3.633, 3.054], [6.706, 1.233, 4.65], [3.348, 10.019, 9.004], [9.96, 7.104, 6.387], [9.351, 8.441, 1.528], [2.944, 1.077, 1.495], [7.841, 9.466, 7.237], [10.068, 1.126, 5.422], [5.856, 4.346, 5.376], [3.392, 7.452, 8.184], [0.424, 1.582, 2.684]], "Ca": [[5.738, 7.958, 5.333], [2.372, 2.282, 8.296], [9.864, 5.714, 3.762], [6.714, 5.916, 1.272], [2.867, 5.17, 5.512]], "N": [[9.837, 7.263, 0.091], [3.149, 8.032, 3.851], [4.297, 8.579, 9.618], [6.066, 4.266, 9.742], [0.81, 2.076, 4.404], [9.335, 8.375, 7.593], [2.356, 7.697, 1.062], [9.758, 3.047, 7.059], [8.209, 0.394, 8.406], [0.997, 4.73, 0.589], [7.991, 8.763, 2.783], [5.04, 5.44, 4.161], [8.961, 4.088, 10.042], [3.563, 4.012, 9.409]], "O": [[5.658, 9.838, 3.567], [3.807, 9.836, 5.502], [0.2, 1.746, 9.668], [3.622, 7.097, 6.454], [4.82, 6.335, 8.588], [9.339, 10.04, 0.601], [0.38, 5.442, 5.857], [1.631, 2.601, 1.728], [8.719, 5.533, 2.028], [7.621, 9.558, 5.4], [4.921, 4.322, 6.923], [5.752, 2.797, 4.415], [4.067, 0.797, 7.967], [6.343, 8.503, 7.459], [1.983, 5.759, 3.18], [7.3, 1.092, 2.9], [1.982, 6.682, 8.927], [3.955, 4.793, 1.747], [3.858, 9.831, 1.657], [0.328, 0.539, 7.039], [2.57, 9.078, 7.643], [4.934, 7.375, 1.712], [3.089, 3.472, 3.783], [9.859, 10.121, 4.391], [7.592, 4.387, 5.721], [0.939, 9.279, 9.383], [7.332, 2.973, 7.93], [0.04, 7.844, 2.791], [4.304, 2.278, 1.509], [2.55, 0.728, 10.117], [7.447, 2.017, 0.106], [6.618, 9.969, 0.801], [1.155, 0.239, 1.791], [7.283, 7.163, 9.717], [8.269, 1.806, 5.466], [3.162, 1.921, 5.917], [8.94, 7.395, 4.962], [9.483, 5.842, 7.825], [3.106, 0.911, 3.449], [1.4, 4.32, 7.972], [9.468, 2.448, 1.917], [5.814, 0.903, 6.095], [6.382, 3.716, 1.985], [0.98, 8.159, 6.051]], "Si": [[4.28, 0.749, 6.374], [8.152, 3.109, 6.532], [3.887, 8.36, 0.877], [2.48, 2.081, 4.408], [8.742, 8.92, 4.326], [7.514, 3.417, 9.518], [6.834, 9.931, 2.397], [10.402, 4.596, 7.237], [4.899, 4.671, 8.538]]}}, "run_times": ["melt and quench on the learned potential PET-MAD-S 1.6 (with VASP's single points, to correct its pressure), 6 runs (95 to 100 atoms): 6,414 to 9,027 s each on 4 vCPUs (AMD EPYC).", "r²SCAN+rVV10 relaxation in VASP, 6 runs (95 to 100 atoms): 186 to 1,218 s each on 16 vCPUs (AMD EPYC, Intel Xeon).", "r²SCAN response to a field in VASP, 4 runs (100 atoms): 798 to 1,805 s each on 16 vCPUs (AMD EPYC, Intel Xeon).", "r²SCAN+rVV10 force constants in VASP, 4 runs (100 atoms): 561 to 1,058 s each on 16 vCPUs (AMD EPYC).", "r²SCAN+rVV10 elastic constants in VASP, 6 runs (95 to 100 atoms): 649 to 1,163 s each on 16 vCPUs (AMD EPYC, Intel Xeon).", "HSE06 levels in VASP, 4 runs (100 atoms): 93 to 174 s each on 16 vCPUs (AMD EPYC, Intel Xeon).", "r²SCAN optical spectrum in VASP, 4 runs (100 atoms): 603 to 1,167 s each on 16 vCPUs (AMD EPYC, Intel Xeon)."]}